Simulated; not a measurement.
{"formula": "PdTi4S8", "space_group": "C2/m", "property": "relaxed structure and formation energy", "method": {"name": "r²SCAN", "program": "dft", "known_error": "On compounds other than oxides and halides in our tests, it missed measured formation enthalpies by 0.06 eV per atom and volumes by 1.6% on average. Its competing phases and elements may have used one too. Put on one zero, their energies agreed within 0.13 meV per atom in nine of ten, but about one magnetic run in fifty ended in another state."}, "notes": ["A learned potential took the relaxation's first steps, and DFT finished it. No distortion of lower symmetry was looked for, except any that an order of spins or orbitals brings, so the crystal may be unstable against one.", "The hull is built from a list of measured and predicted phases of these elements, in the same method. Most of those were relaxed by a learned potential and then loosely by DFT, which in a few left the potential's cell as it was.", "In our tests the cohesive energies of 22 transition metals missed by 0.4 eV per atom on average, and a compound carries its elements' errors in proportion.", "The states at the Fermi level are averaged over about 0.1 eV.", "A label such as Ti1 counts that element's sites, in the structure's order.", "Our list of phases has no other structure of this formula, so none was compared."], "structure": {"cell": {"a": 11.853, "b": 6.877, "c": 8.294, "beta": 134.64}, "sites": [["Pd", "2a", 0, 0, 0], ["Ti", "4h", 0, 0.2556, 0.5], ["Ti", "4i", 0.2576, 0, 0.5141], ["S", "4i", 0.0318, 0, 0.7334], ["S", "4i", 0.4628, 0, 0.2572], ["S", "8j", 0.215, 0.2494, 0.2591]], "relaxed_in": "r²SCAN", "before_relaxation": {"source": "a calculated one, made by putting other elements into a structure from the Materials Project or the Crystallography Open Database and relaxing it with the learned potential PET-OMat", "space_group": "C2/m", "cell": {"a": 11.801, "b": 6.856, "c": 8.337, "beta": 134.02}, "sites": [["Pd", "2a", 0, 0, 0], ["Ti", "4h", 0, 0.257, 0.5], ["Ti", "4i", 0.2525, 0, 0.5045], ["S", "4i", 0.0342, 0, 0.7357], ["S", "4i", 0.4651, 0, 0.2592], ["S", "8j", 0.2153, 0.2514, 0.2587]]}}, "values": {"formation_energy_eV_per_atom": -1.411, "energy_above_hull_meV_per_atom": 0, "cohesive_energy_eV_per_atom": 4.99, "band_gap_eV": 0.0, "states_at_fermi_level_per_eV_per_atom": 0.2, "unenhanced_sommerfeld_coefficient_mJ_per_K2_per_mol_of_atoms": 0.46, "density_g_per_cm3": 3.83, "volume_Å3_per_atom": 18.5, "magnetic_order": "none", "dimensions_of_bonding": 3, "is_polar": false, "nearest_neighbours_Å": {"Ti–S": 2.4, "Pd–S": 2.49}, "neighbours": {"Pd": "6 S (2 at 2.49 and 4 at 2.52 Å) and 2 Ti at 3.03 Å [PdS₆ octahedron, angles 86 to 94°]", "Ti1": "6 S (2 at 2.41, 2 at 2.43 and 2 at 2.44 Å) [TiS₆ octahedron]", "Ti2": "6 S (3 at 2.40, 1 at 2.47 and 2 at 2.48 Å) and 1 Pd at 3.03 Å [TiS₆ octahedron]", "S1": "3 Ti (2 at 2.44 and 1 at 2.47 Å) and 1 Pd at 2.49 Å", "S2": "3 Ti (1 at 2.40 and 2 at 2.41 Å)", "S3": "3 Ti (1 at 2.40, 1 at 2.43 and 1 at 2.48 Å) and 1 Pd at 2.52 Å"}, "shortest_distances_of_other_pairs_Å": {"Ti–Ti": 3.36}, "lowest_mixture_of_other_formulas": [{"formula": "PdTi5S10", "space_group": "P-1", "share_of_atoms": 0.615, "formation_energy_eV_per_atom": -1.426, "structure_is_by_analogy": true}, {"formula": "PdTi3S6", "space_group": "R-3", "share_of_atoms": 0.385, "formation_energy_eV_per_atom": -1.379, "structure_is_by_analogy": true}], "energy_above_that_mixture_meV_per_atom": -3}, "notes_on_the_results": {"notes": ["Through its 6 S, Pd shares faces with 2 Ti, and corners with 12 Ti. Through its 6 S, Ti1 shares edges with 6 Ti, and corners with 4 Pd. Through its 6 S, Ti2 shares a face with 1 Pd, edges with 6 Ti, and corners with 2 Pd.", "The formation energy is relative to fcc Pd (ferromagnetic in r²SCAN, unlike the real metal; the moments lower that metal by about 10 meV per Pd atom), ω-Ti (lower in r²SCAN than its usual form) and orthorhombic S₈.", "The relaxed crystal is itself among the listed phases, one built by analogy with a form of NiTi₄S₈.", "No lower state came from starting with parallel or opposed spins."]}, "run_times": {"relaxation_and_ground_state": ["The learned potential PET-MAD, first guess at the structure, which DFT may not use (13 atoms): 13 s on 4 vCPUs (AMD EPYC).", "r²SCAN single point, 6 runs (13 atoms): from 12 s (120 k-points, light settings) to 21 s (45 k-points, spin-polarised) on 4 vCPUs (AMD EPYC), summing to 97 s.", "r²SCAN single point, 8 runs: from 9 s (13 atoms, 5×5×5 k-mesh, spin-polarised, light settings) to 27 s (26 atoms, 80 k-points, spin-polarised, light settings) on 16 vCPUs (AMD EPYC), summing to 2.4 min.", "r²SCAN relaxation (13 atoms, 180 k-points, 6 steps): 18 s on 16 vCPUs (AMD EPYC).", "r²SCAN single point with band energies (13 atoms, 192 k-points, bands at 242 k-points): 19 s on 16 vCPUs (AMD EPYC).", "Together these used 55 vCPU-minutes."]}}